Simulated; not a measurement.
{"formula": "CuMnSe2", "space_group": "P-4m2", "property": "optical response and colour of a metal", "method": {"name": "r²SCAN", "program": "dft", "known_error": "In our tests on 21 metals, its reflectance near 633 nm missed the measured one by 4 percentage points in the median, but by 19 to 28 in copper, TiN and AuAl₂, and in an earlier test by 38 in VN."}, "notes": ["The spectrum is that of independent particles, without local fields or spin–orbit coupling. The free electrons' damping isn't calculated, but taken as 0.1 eV. The transitions between bands are smeared by 0.1 eV, and their lifetimes, which would smooth peaks and dips, are left out.", "A reflectance is a flat surface's at normal incidence, and the colour is that of its mirror reflection in daylight. They and ε are means over polarisations. The film is free-standing and has that mean ε, and the sunlight is AM1.5G. The sphere is far smaller than the wavelength, and a value for a range is a mean over photon energy. The dip is the lowest clear local minimum from 390 to 750 nm, and its place is only rough.", "r²SCAN puts the filled d bands of Cu too high, so any transitions from them begin too low, in a true metal by some tenths of an eV. These are the figures of the magnetic order that is given, and can change much with that order. The plasma energy and colour can be far off if the moments are false.", "The lowest plasmon is taken as the first energy at which ε₁ rises through zero with an ε₂ under 2, or under 5 if that zero is sharp. The strongest peak of energy loss can lie far higher.", "The remaining notes are on the crystal's structure and ground state.", "Without a U, r²SCAN can turn an insulating sulfide or selenide with moments into a metal, as r²SCAN did GaV₄S₈ in our tests, though most such metals had no gap in HSE06 either.", "r²SCAN can give a metal moments that are too large, or that the real one lacks, and can choose the wrong order."], "caution": "The crystal's structure or ground state is in some doubt; see the notes after the results.", "structure": {"cell": {"a": 3.99, "c": 5.579}, "sites": [["Cu", "1a", 0, 0, 0], ["Mn", "1c", 0.5, 0.5, 0.5], ["Se", "2g", 0, 0.5, 0.2368]], "relaxed_in": "r²SCAN", "starting_structure": "a calculated one from the Alexandria database"}, "values": {"unscreened_plasma_energy_of_free_electrons_eV": 3.51, "least_unscreened_plasma_energy_over_polarisations_eV": 3.24, "polarisation_of_plasmon_and_onset": "across c", "lowest_plasmon_eV": 1.68, "interband_onset_eV": null, "width_of_clear_window_above_plasmon_eV": 0.61, "reflectance_percent": {"450 nm": 26, "550 nm": 15, "633 nm": 6, "650 nm": 5}, "permittivity_at_633_nm": {"ε1": 2.6, "ε2": 0.73}, "dip_in_reflectance": {"wavelength_nm": 680, "reflectance_percent": 3}, "interband_ε2": {"0.5 eV": 12, "0.75 eV": 11, "1 eV": 3.5, "1.25 eV": 1.8, "1.5 eV": 0.85, "2 eV": 0.59, "3 eV": 5.8, "5 eV": 5.0}, "colour_CIELAB": {"L*": 44, "a*": -7, "b*": -22, "C*": 23}, "sunlight_absorbed_by_an_opaque_piece_percent": 59, "daylight_through_a_10_nm_film_percent": 85, "width_of_hyperbolic_range_eV": 0.0, "absorption_of_a_small_sphere_in_water_um2_per_um3": {"400 to 700 nm": 8.0, "700 to 1350 nm": 29}, "mean_interband_ε2_from_800_to_2500_nm": 5.6}, "ground_state": {"method": "r²SCAN", "program": "dft", "energy_above_hull_meV_per_atom": 30, "magnetic_order": "ferromagnetic"}, "notes_on_the_results": {"notes": ["The free electrons' plasma energy is 3.51 eV (3.6 across c and 3.2 along c). The plasmon is given for light polarised across c, where the crystal conducts best. With the transitions between bands, the lowest plasmon lies at 1.68 eV, where that polarisation's ε₁ rises through zero and ε₂, with the free electrons' part, is 0.91. By axis, the lowest plasmons are: 1.68 eV across c and 1.62 eV along c.", "Up to 8 eV, the mean ε₂ of the transitions between bands has local peaks of 5.9 at 3.0 eV and 8.7 at 5.6 eV. For light polarised across c, the ε₂ of the transitions between bands is already over 1 at 0.3 eV, the lowest energy that is looked at, so no onset is given. But it falls under 1 higher up. Counting only energies below 5 eV, it stays there longest from 1.46 eV, and that stretch ends at 2.29 eV. It stays under 1 from the plasmon up to 2.29 eV, which is a clear window of 0.61 eV.", "Between 0.5 and 5 eV, a small sphere of it in water absorbs with its most prominent peak at 1.40 eV, where its cross-section for each volume is 90 μm² per μm³ and ε is −3.4 + 1.6i for the polarisation that absorbs most. The sphere's plasmon needs ε₁ near −3.5 and a small ε₂.", "The remaining notes are on the crystal's structure and ground state.", "The Mn ions lie on a symmetry axis and, by a rough count from the net moment, may have their d level partly filled, and no run started from a Jahn–Teller distortion that alternates from ion to ion. So r²SCAN could have missed a gap that needs such a distortion, or an order of the orbitals or charges."]}, "run_times": {"this_property": ["r²SCAN single point with independent-particle optics (4 atoms, 2,304 k-points, 1,152-point k-mesh for the optics, 67 bands, k·p interpolation between the k-points, spin-polarised): 3.7 min on 4 vCPUs (Intel Xeon)."]}}